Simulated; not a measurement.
{"formula": "InPO4", "space_group": "Cmcm", "property": "point defect", "of": {"defect": "interstitial Li"}, "method": {"name": "HSE06 supercell at one k-point, with the atoms held where r²SCAN left them after a search in PBEsol, and corrected for its size", "program": "VASP 6.6.1, with our DFT code for the band gap and the permittivities, and pydefect 0.10.1 for the correction", "known_error": "This sort of defect wasn't checked systematically, but donors' levels deeper than 0.1 eV were 0.3 eV from measured ones on average, and anion vacancies' 0.5 eV."}, "notes": ["Charges from +1 to −1 were calculated, in a supercell of 96 atoms whose images lie 10.7 Å apart. There, at one mean-value k-point, away from Γ, VASP relaxed six defect structures with PBEsol, and then, with r²SCAN, the best at each charge that the defect held. A relaxation stops, often at its first step in the second functional, once it is predicted to gain under 4 meV more in the first or 8 meV in the second, and that gain is counted. One that runs out of steps may have up to 50 meV left. The size correction (after Kumagai and Oba) uses a static permittivity of 6.1 to 11.8 by axis.", "Only its likeliest places were calculated, so a lower one may have been missed. Only the nearest neighbours are listed, so longer bonds may be left out.", "The remaining notes are on the crystal's structure and ground state.", "The gap in r²SCAN is typically 20 to 30% too narrow, by our tests."], "caution": "Some of these results are doubtful; see the notes after them.", "structure": {"cell": {"a": 5.334, "b": 8.029, "c": 6.813}, "sites": [["In", "4a", 0, 0, 0], ["P", "4c", 0, 0.3528, 0.25], ["O", "8f", 0, 0.2537, 0.0609], ["O", "8g", 0.239, 0.4666, 0.25]], "relaxed_in": "r²SCAN", "starting_structure": "a measured one from the Crystallography Open Database"}, "values": {"host_band_gap_eV": 4.46, "stable_charges": [1, 0], "further_charges_may_be_stable": true, "transition_levels": [{"charges": "+1/0", "above_valence_band_eV": 4.38, "below_conduction_band_eV": 0.08, "kind": "shallow donor"}]}, "ground_state": {"method": "r²SCAN", "program": "our DFT code", "energy_above_hull_meV_per_atom": 0, "magnetic_order": "none"}, "notes_on_the_results": {"notes": ["VASP then ran HSE06 on two of the defect's structures and on the perfect cell, with the atoms held. Those are the states that were stable in r²SCAN or might become so, and the hybrid hasn't tested any other charge. The valence-band top is the perfect cell's highest level, moved by r²SCAN's step from its k-point to the true top, and the gap of 4.5 eV is HSE06's by our DFT code.", "As the Fermi level rises through the gap, the defect's charge goes from +1 to 0. (+1/0) is shallow: no deeper state of its electron was found, and a hydrogen-like model with a calculated band mass of 0.38 free-electron masses binds it by roughly 0.077 eV. No negative state was found to be stable in the gap (but no starting structure put a second electron into the first one's distortion).", "Counting from the valence-band top, the study from r²SCAN's energies, in the same gap, has (+1/0) at 4.25 eV. That study's energy at a charge of 0 isn't plain r²SCAN's, whose self-interaction tends to spread a carrier. The trapped electron's energy is taken from its orbital, as calculated in the same structure without that carrier. Not all of that study's levels are settled.", "At a charge of +1, it has 4 O at 2.06 to 2.10 Å.", "A shallow level's depth isn't the hybrid's own, since the model takes its mass and permittivity from the study in r²SCAN. HSE06 often makes so wide a gap too narrow, by a few tenths of an eV or, in the widest, by over 2 eV, so levels may lie further from one edge or both than is given, and one just inside the true gap may be missed."]}, "run_times": {"this_property": ["Our DFT code, r²SCAN single point (12 atoms, 60 k-points): 4 s on 4 vCPUs (AMD EPYC).", "Our DFT code, HSE06 single point with band energies (12 atoms, 48 k-points, bands at 1 k-point): 19 s on 16 vCPUs (AMD EPYC).", "Our DFT code, r²SCAN single point with band energies (12 atoms, 180 k-points, bands at 4 k-points): 6 s on 4 vCPUs (AMD EPYC).", "Our DFT code, r²SCAN DFPT Γ-point phonons, permittivity and Born charges with their ground state (12 atoms, 60 k-points, further k-points of its own for the field's response): 15 s on 16 vCPUs (AMD EPYC).", "pydefect, finite-size charge corrections, 15 runs: 2 to 5 s each on 4 vCPUs (AMD EPYC), summing to 50 s.", "Its runs, timed or not, include those on the perfect crystal, and the semilocal search for the defect's structures."]}}